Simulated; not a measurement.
{"material": "amorphous SiO₂/largely crystalline HfO₂ with an oxide layer of 75% Mo and 25% Tc", "family": "dipole layers between amorphous silica and largely crystalline hafnia", "design": {"dopant": "Tc", "codopant": "Mo", "share": 75}, "added_cations_1e14_per_cm2": {"Mo": 5.44, "Tc": 1.81}, "method": "Learned potentials made this structure. NEP89 quenched the two films, and PET-MAD relaxed them, and then, with every mass set to 25 u, melted the middle of the stack at 5000 K, held it at 3200 K for 4.5 ps, cooled it to 1400 K in 9 ps and then to 100 K, and relaxed it. r²SCAN at 500 eV (PAW, Γ point, dipole correction) then relaxed it for up to 12 steps, towards 0.12 eV/Å. Atoms tagged 0 stayed where the potentials put them, and those tagged 2 moved as one body. The undoped stacks' and crystalline oxides' values were calculated beforehand in the DFT code, with the same PAW files. A threshold shift is the vacuum step of a blank, which is the same stack with a layer of HfO₂, less this stack's. In trials with Tc alone, no chain of bonds joined the silica to the hafnia in 8 of 11 cells. The shift of such a cell is that of two separate faces with the oxide between them, and not of a bonded gate stack.", "check_against_measurements": "This method missed its check: for six elements, differences between mean shifts were 0.32 V off, where 0.25 was allowed and predicting no change gives 0.44. That supports a large change's direction, and not its size. The other quantities are unchecked. No measured shift was compared for Mo. No measured shift was compared for Tc.", "limits": "There is no silicon channel, gate metal or fixed charge, and the layer was put at the interface by hand. The potentials have no explicit long-range electrostatics. PET-MAD's energies favour large dipoles more than r²SCAN's do, so it probably exaggerates differences between layers. The slab's free faces can set its gap. The melt's height is fixed by an assumed volume for each oxide, which the added thickness mostly repeats.", "note": "This is one small glass. Its step scatters from glass to glass by 0.6 to 1.2 V, depending on the layer, so only the mean of many is a prediction. A state's shares are as the DFT code divides it among the atoms, and another division would give other shares.", "zero_of_the_shifts": "The blank only adds HfO₂ to HfO₂, which should shift nothing, yet its vacuum step lies 0.26 ± 0.05 V from that of the stack with no layer, for an unknown cause. So the zero of these shifts is unsure by about that much, and those from the blank were mostly more negative than the measured ones.", "left_out_of_the_mean_because": "the gap was under 0.2 eV", "r2SCAN": {"vacuum_step_hafnia_less_silica_eV": 0.003, "slab_gap_eV": 0.019, "highest_filled_state_shares": {"Si": 0.0, "O": 0.96, "Hf": 0.03, "Mo": 0.0, "Tc": 0.01}, "lowest_empty_state_shares": {"Si": 0.01, "O": 0.45, "Hf": 0.02, "Mo": 0.02, "Tc": 0.51}, "threshold_shift_V": -1.608, "largest_force_left_eV_per_angstrom": 0.222, "dopants": {"Mo": {"effective_coordination_number": 4.07, "oxygen_bond_angstrom": 1.789, "share_of_its_oxygens_on_Si": 0.16, "share_of_its_oxygens_on_Hf": 0.64}, "Tc": {"effective_coordination_number": 4.4, "oxygen_bond_angstrom": 1.778, "share_of_its_oxygens_on_Si": 0.2, "share_of_its_oxygens_on_Hf": 0.5}}, "Si_O_Si_bridges": 43, "oxygens_on_one_Si": 10, "O_O_bonds": 0}, "structure_from_the_learned_potentials": {"cell_angstrom": [10.5, 10.5, 31.0], "elements": "Si Si O O Si O O Si O Si Si Si O O O O Si Si O O O O Si O O O O O Si O Si O O O O O Si O Si O Si O O O O O O O O O Si O Si Si Si Si O Si O O O O O Si Si O O O O O O Si O Hf O Hf O O O O O O O O O Hf O Hf Hf O O O O O O Hf Hf O Hf Hf O O O O O O Hf Hf O Hf Hf Hf O O Hf O Hf O O Hf O Hf O O Hf Hf O Hf O O O O O O Hf O O O O Hf O Hf O O O O O Mo O Tc O Mo O O O Mo O O O O Mo O O O O O Mo Mo O O Tc O O O O O O", "tags": "011000010001101000101101010110100101011010111000000101110001111011010101222121111121211212211212111121122221112122212222222212112221112211221111111111111111111111111111111111111", "positions_angstrom": [[4.136, 7.156, 6.266], [7.6, 10.116, 11.879], [7.622, 3.26, 11.146], [8.192, 3.64, 8.584], [0.783, 10.255, 5.918], [3.46, 0.611, 8.95], [5.888, 6.121, 8.484], [4.368, 6.335, 11.661], [10.328, 5.417, 7.862], [1.398, 2.364, 6.411], [1.23, 7.497, 5.837], [6.871, 7.51, 12.948], [8.74, 9.343, 11.025], [1.045, 3.868, 5.987], [2.717, 2.861, 10.088], [9.166, 0.664, 8.783], [3.33, 0.616, 7.342], [4.938, 7.411, 8.881], [5.566, 6.56, 12.734], [4.761, 0.127, 6.803], [6.796, 0.705, 11.008], [1.804, 5.139, 14.418], [5.347, 4.935, 7.462], [3.066, 0.747, 11.64], [4.253, 4.158, 8.371], [6.567, 9.086, 12.581], [7.31, 9.97, 7.018], [10.349, 7.175, 11.773], [9.075, 7.769, 10.932], [4.71, 5.647, 6.146], [8.771, 3.7, 10.092], [0.608, 2.029, 7.792], [0.932, 1.259, 5.282], [1.09, 0.699, 9.989], [3.703, 7.352, 7.824], [4.277, 4.854, 11.009], [5.804, 9.42, 7.087], [5.292, 2.605, 10.166], [0.281, 5.751, 11.107], [8.168, 1.87, 6.637], [10.463, 1.513, 9.185], [9.794, 10.191, 6.514], [8.43, 0.474, 12.968], [3.161, 0.441, 14.334], [3.022, 6.606, 12.512], [0.265, 6.257, 5.393], [1.03, 7.616, 7.466], [5.348, 8.243, 6.019], [2.071, 10.156, 6.936], [5.714, 8.797, 8.59], [7.937, 3.423, 7.01], [10.021, 2.688, 10.176], [8.584, 0.428, 7.261], [2.608, 1.232, 10.166], [4.112, 3.68, 9.91], [2.474, 6.536, 14.022], [6.418, 3.913, 6.834], [10.377, 4.962, 6.3], [2.784, 7.264, 5.409], [4.492, 7.376, 10.424], [0.85, 4.654, 12.118], [9.378, 5.123, 10.528], [0.82, 0.229, 13.041], [0.256, 6.779, 8.631], [2.344, 0.956, 13.065], [7.823, 7.043, 11.692], [2.973, 2.084, 6.713], [9.5, 7.557, 9.341], [0.846, 8.879, 5.066], [1.208, 6.197, 9.838], [8.918, 4.305, 6.055], [6.376, 2.239, 11.286], [3.56, 0.268, 25.87], [10.18, 7.266, 24.406], [6.046, 2.017, 24.106], [7.958, 8.433, 16.205], [6.043, 5.516, 24.113], [4.252, 5.953, 20.056], [2.119, 5.583, 21.742], [5.652, 8.374, 19.58], [3.801, 7.498, 18.084], [5.916, 8.882, 16.655], [0.794, 9.014, 24.114], [0.214, 7.95, 19.729], [0.792, 5.517, 24.119], [10.263, 6.66, 18.304], [6.68, 5.018, 20.064], [2.267, 2.017, 25.498], [6.771, 3.271, 19.283], [8.808, 3.765, 25.875], [8.769, 2.022, 23.91], [4.243, 10.387, 18.707], [3.015, 9.411, 16.471], [3.522, 2.023, 23.914], [5.189, 7.431, 22.163], [10.179, 3.766, 24.403], [0.636, 1.889, 21.692], [9.882, 8.04, 16.779], [1.028, 8.74, 15.881], [2.308, 1.789, 15.691], [6.044, 9.015, 24.111], [7.899, 7.142, 17.825], [2.66, 3.53, 19.792], [3.52, 9.014, 23.917], [3.558, 3.766, 25.872], [8.766, 5.515, 23.918], [2.266, 5.515, 25.503], [9.786, 8.87, 21.24], [4.86, 5.368, 17.37], [7.295, 6.847, 19.7], [2.265, 9.015, 25.501], [8.944, 3.464, 16.173], [8.808, 0.269, 25.865], [8.807, 7.266, 25.876], [7.514, 9.015, 25.499], [5.09, 10.231, 21.73], [10.182, 0.267, 24.398], [6.367, 3.765, 25.924], [3.517, 5.515, 23.916], [7.516, 2.017, 25.495], [3.557, 7.265, 25.871], [4.932, 0.267, 24.4], [6.369, 0.268, 25.924], [1.117, 3.765, 25.93], [0.116, 5.545, 21.305], [7.514, 5.515, 25.501], [9.884, 2.07, 17.529], [3.334, 1.589, 19.459], [1.119, 0.267, 25.924], [1.117, 7.268, 25.934], [6.366, 7.267, 25.927], [10.297, 7.253, 22.272], [2.374, 1.204, 21.114], [10.21, 0.215, 22.154], [4.929, 3.766, 24.399], [8.768, 9.012, 23.916], [4.592, 3.947, 22.052], [3.098, 8.629, 20.777], [0.794, 2.018, 24.111], [4.929, 7.264, 24.4], [0.855, 0.298, 15.656], [0.901, 3.535, 18.362], [7.98, 8.367, 20.819], [10.464, 3.769, 22.212], [9.943, 4.717, 17.408], [10.082, 10.329, 19.487], [3.686, 6.557, 15.185], [3.474, 4.75, 20.969], [0.081, 2.475, 19.876], [9.859, 0.505, 14.163], [9.083, 5.943, 19.978], [5.802, 2.32, 14.627], [9.461, 9.342, 14.809], [5.055, 2.466, 19.408], [1.534, 7.815, 14.266], [0.465, 3.87, 13.792], [7.405, 7.498, 14.493], [10.112, 2.422, 13.272], [4.287, 2.667, 15.53], [6.32, 0.786, 15.103], [9.042, 0.862, 18.591], [9.006, 1.493, 15.286], [8.219, 10.27, 17.447], [5.672, 2.379, 12.763], [7.114, 3.45, 14.974], [2.397, 4.461, 17.109], [4.38, 9.055, 17.533], [3.326, 5.926, 16.892], [7.877, 1.577, 19.749], [0.93, 5.294, 19.395], [4.743, 8.69, 21.084], [9.552, 4.682, 14.519], [1.606, 7.049, 17.1], [7.47, 3.3, 17.499], [2.106, 2.499, 13.597], [2.232, 1.862, 17.776], [0.684, 3.058, 15.617]]}, "structure_after_r2SCAN": {"cell_angstrom": [10.5, 10.5, 31.0], "elements": "Si Si O O Si O O Si O Si Si Si O O O O Si Si O O O O Si O O O O O Si O Si O O O O O Si O Si O Si O O O O O O O O O Si O Si Si Si Si O Si O O O O O Si Si O O O O O O Si O Hf O Hf O O O O O O O O O Hf O Hf Hf O O O O O O Hf Hf O Hf Hf O O O O O O Hf Hf O Hf Hf Hf O O Hf O Hf O O Hf O Hf O O Hf Hf O Hf O O O O O O Hf O O O O Hf O Hf O O O O O Mo O Tc O Mo O O O Mo O O O O Mo O O O O O Mo Mo O O Tc O O O O O O", "tags": "011000010001101000101101010110100101011010111000000101110001111011010101222121111121211212211212111121122221112122212222222212112221112211221111111111111111111111111111111111111", "positions_angstrom": [[4.136, 7.156, 6.266], [7.709, 10.188, 11.888], [7.666, 3.249, 11.127], [8.192, 3.64, 8.584], [0.783, 10.255, 5.918], [3.46, 0.611, 8.95], [5.888, 6.121, 8.484], [4.477, 6.354, 11.649], [10.328, 5.417, 7.862], [1.398, 2.364, 6.411], [1.23, 7.497, 5.837], [6.992, 7.544, 12.984], [8.876, 9.391, 11.098], [1.045, 3.868, 5.987], [2.779, 2.841, 10.16], [9.166, 0.664, 8.783], [3.33, 0.616, 7.342], [4.938, 7.411, 8.881], [5.668, 6.618, 12.72], [4.761, 0.127, 6.803], [6.817, 0.667, 10.958], [2.122, 5.18, 14.388], [5.347, 4.935, 7.462], [3.068, 0.619, 11.62], [4.253, 4.158, 8.371], [6.756, 9.155, 12.692], [7.31, 9.97, 7.018], [10.426, 7.174, 11.778], [9.166, 7.808, 10.958], [4.71, 5.647, 6.146], [8.812, 3.706, 10.081], [0.608, 2.029, 7.792], [0.932, 1.259, 5.282], [1.101, 0.699, 9.982], [3.703, 7.352, 7.824], [4.388, 4.86, 11.009], [5.804, 9.42, 7.087], [5.341, 2.596, 10.139], [0.341, 5.736, 11.127], [8.168, 1.87, 6.637], [10.473, 1.503, 9.179], [9.794, 10.191, 6.514], [8.506, 0.774, 12.806], [2.992, 0.02, 14.285], [3.117, 6.664, 12.44], [0.265, 6.257, 5.393], [1.03, 7.616, 7.466], [5.348, 8.243, 6.019], [2.071, 10.156, 6.936], [5.714, 8.797, 8.59], [7.937, 3.423, 7.01], [10.059, 2.695, 10.156], [8.584, 0.428, 7.261], [2.623, 1.209, 10.18], [4.159, 3.678, 9.92], [2.608, 6.641, 13.958], [6.418, 3.913, 6.834], [10.377, 4.962, 6.3], [2.784, 7.264, 5.409], [4.551, 7.401, 10.426], [0.977, 4.701, 12.165], [9.429, 5.108, 10.565], [0.729, 0.191, 12.982], [0.256, 6.779, 8.631], [2.306, 0.765, 13.032], [7.901, 7.096, 11.694], [2.973, 2.084, 6.713], [9.529, 7.58, 9.359], [0.846, 8.879, 5.066], [1.223, 6.181, 9.822], [8.918, 4.305, 6.055], [6.437, 2.214, 11.238], [4.295, 0.414, 25.557], [10.915, 7.412, 24.094], [6.781, 2.163, 23.794], [8.181, 8.474, 16.175], [6.779, 5.662, 23.801], [5.024, 5.82, 19.561], [2.83, 5.981, 21.291], [6.032, 8.61, 19.43], [4.033, 7.726, 18.107], [6.117, 9.011, 16.577], [1.53, 9.16, 23.801], [0.605, 8.176, 19.493], [1.527, 5.663, 23.807], [10.586, 6.898, 18.107], [7.365, 5.131, 20.492], [3.002, 2.163, 25.186], [7.18, 3.486, 19.54], [9.543, 3.911, 25.562], [9.504, 2.168, 23.598], [4.848, 10.714, 18.676], [3.275, 9.832, 16.678], [4.257, 2.17, 23.602], [5.757, 7.514, 21.854], [10.914, 3.912, 24.091], [1.122, 2.077, 21.369], [10.199, 8.273, 16.465], [1.496, 8.875, 15.79], [2.488, 1.594, 15.664], [6.78, 9.161, 23.798], [8.295, 7.291, 17.822], [2.941, 3.706, 19.75], [4.255, 9.16, 23.605], [4.293, 3.912, 25.56], [9.501, 5.661, 23.605], [3.001, 5.661, 25.19], [10.235, 9.05, 21.099], [5.418, 5.881, 16.904], [7.74, 6.929, 19.785], [3.001, 9.161, 25.189], [8.964, 3.711, 16.251], [9.544, 0.415, 25.552], [9.542, 7.412, 25.564], [8.25, 9.161, 25.186], [5.694, 10.467, 21.648], [10.918, 0.413, 24.085], [7.102, 3.911, 25.612], [4.252, 5.661, 23.604], [8.252, 2.163, 25.182], [4.292, 7.411, 25.559], [5.668, 0.413, 24.087], [7.104, 0.414, 25.612], [1.852, 3.911, 25.618], [0.765, 5.757, 21.019], [8.25, 5.661, 25.189], [9.977, 2.292, 17.386], [3.744, 1.852, 19.27], [1.855, 0.413, 25.612], [1.852, 7.414, 25.621], [7.102, 7.413, 25.614], [10.963, 7.447, 21.998], [2.823, 1.277, 20.853], [10.781, 0.378, 21.899], [5.664, 3.912, 24.086], [9.504, 9.158, 23.604], [5.129, 4.055, 21.786], [3.598, 8.924, 20.723], [1.53, 2.164, 23.798], [5.665, 7.41, 24.088], [0.768, 0.362, 15.615], [1.223, 3.723, 18.046], [8.399, 8.495, 20.776], [11.168, 3.984, 21.93], [10.242, 4.934, 17.191], [10.419, 10.503, 19.314], [3.827, 6.892, 15.067], [4.078, 4.887, 20.656], [0.444, 2.65, 19.595], [9.822, 0.674, 14.135], [9.575, 6.14, 19.848], [5.968, 2.322, 14.593], [9.116, 9.65, 14.663], [5.379, 2.921, 19.294], [1.582, 7.862, 14.156], [0.763, 3.883, 13.879], [7.554, 7.445, 14.512], [10.366, 2.498, 13.263], [4.418, 2.453, 15.469], [6.576, 0.816, 15.029], [9.298, 0.985, 18.471], [9.064, 1.809, 15.198], [8.433, 10.359, 17.404], [5.791, 2.375, 12.745], [7.121, 3.568, 15.094], [3.004, 4.681, 17.12], [4.729, 9.28, 17.624], [3.76, 6.216, 16.81], [8.164, 1.66, 19.681], [1.331, 5.485, 19.063], [5.242, 8.941, 21.007], [9.842, 4.7, 14.541], [1.936, 7.27, 16.963], [7.702, 3.849, 17.729], [2.32, 2.311, 13.614], [2.527, 1.984, 17.675], [1.161, 3.166, 15.692]]}, "run_times": ["melt and quench of 2 cells with the learned potential PET-MAD, 64 runs (177 atoms): 2,484 to 8,202 s each on 4 vCPUs (AMD EPYC, Intel Xeon).", "r²SCAN relaxation, 128 runs (177 atoms): 149 to 1,150 s each on 16 vCPUs (AMD EPYC, Intel Xeon).", "HSE06 single point, 4 runs (177 atoms): 838 to 1,922 s each on 16 vCPUs (AMD EPYC, Intel Xeon)."]}